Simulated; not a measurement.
{"formula": "Y3GeC", "space_group": "Cmcm", "property": "electric field gradients and quadrupole couplings", "method": {"name": "r²SCAN", "program": "dft", "known_error": "In our tests on 74 crystals, none a known magnet or with a U, 83 quadrupole couplings lay typically 10% from the measured ones, but small ones can be far off, and in four salts with nearly degenerate d orbitals Fe's Mössbauer splittings were mostly 1.6 to 3 times too large."}, "notes": ["The gradients are for atoms at rest. Vzz is the tensor's principal value of largest size. A coupling is the size of eQVzz/h, for the isotope's tabulated quadrupole moment Q (Stone, IAEA, INDC(NDS)-0833, 2021). A site's number counts its element's sites in the structure's order.", "The gradients are those of the magnetic state, whose order, uneven filling of the orbitals or slight distortion can give a site a gradient or an asymmetry that the structure's symmetry forbids. Where it makes a site's atoms differ, the largest is given. An NQR line leaves out the hyperfine field of that order, which would split it.", "The remaining notes are on the crystal's structure and ground state.", "r²SCAN can give a metal moments that are too large, or that the real one lacks, and can choose the wrong order."], "caution": "Some of these results are doubtful; see the notes after them.", "values": {"sites": {"Y1": {"Vzz_1e21_V_per_m2": -14.2, "asymmetry": 0.23}, "Y2": {"Vzz_1e21_V_per_m2": 8.96, "asymmetry": 0.14}, "Ge": {"Vzz_1e21_V_per_m2": 6.08, "asymmetry": 0.1, "Vzz_axis": "along a", "isotope": "73Ge", "quadrupole_coupling_size_MHz": 28.8, "highest_NQR_line_MHz": 4.8}, "C": {"Vzz_1e21_V_per_m2": -0.14, "asymmetry": 0.87}}}, "structure": {"cell": {"a": 3.735, "b": 12.46, "c": 9.543}, "sites": [["Y", "4c", 0, 0.0596, 0.25], ["Y", "8f", 0, 0.3727, 0.0534], ["Ge", "4c", 0, 0.7471, 0.25], ["C", "4a", 0, 0, 0]], "relaxed_in": "r²SCAN", "starting_structure": "a calculated one from the Alexandria database"}, "ground_state": {"method": "r²SCAN", "program": "dft", "energy_above_hull_meV_per_atom": 12, "magnetic_order": "ferromagnetic", "kind_of_order_is_decided_in_this_method": false}, "notes_on_the_results": {"notes": ["By Löwdin's projections, Ge's p orbital along the axis of Vzz holds 1.02 electrons, and the two across it 1.16 each on average. These counts move charge from anions to cations, so they compare only between sites with like neighbours, and to about 0.03 electron. In our tests an imbalance of under 0.2 electron followed the gradient poorly.", "At Y1, Y2 and C, a coarser mesh of k-points may change the gradient by up to a quarter, or by 0.04 × 10²¹ V/m² where it is small.", "Where the asymmetry is near 1, Vzz's sign and axis say little."]}, "run_times": {"this_property": ["r²SCAN single point with electric field gradients, 2 runs (10 atoms, spin-polarised): 84 s (1,800 k-points) and 1.8 min (864 k-points) on 16 vCPUs.", "r²SCAN single point (10 atoms, 432 k-points, spin-polarised): 35 s on 16 vCPUs (AMD EPYC).", "Together these used 61 vCPU-minutes."]}}